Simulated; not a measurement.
{"material": "amorphous SiO₂/largely crystalline HfO₂ with an oxide layer of 75% Sc and 25% Bi", "family": "dipole layers between amorphous silica and largely crystalline hafnia", "design": {"dopant": "Bi", "codopant": "Sc", "share": 75}, "added_cations_1e14_per_cm2": {"Bi": 1.81, "Sc": 5.44}, "method": "Learned potentials made this structure. NEP89 quenched the two films, and PET-MAD relaxed them, and then, with every mass set to 25 u, melted the middle of the stack at 5000 K, held it at 3200 K for 4.5 ps, cooled it to 1400 K in 9 ps and then to 100 K, and relaxed it. r²SCAN at 500 eV (PAW, Γ point, dipole correction) then relaxed it for up to 12 steps, towards 0.12 eV/Å. Atoms tagged 0 stayed where the potentials put them, and those tagged 2 moved as one body. The undoped stacks' and crystalline oxides' values were calculated beforehand in the DFT code, with the same PAW files. A threshold shift is the vacuum step of a blank, which is the same stack with a layer of HfO₂, less this stack's.", "check_against_measurements": "This method missed its check: for six elements, differences between mean shifts were 0.32 V off, where 0.25 was allowed and predicting no change gives 0.44. That supports a large change's direction, and not its size. The other quantities are unchecked. No measured shift was compared for Bi. Measured with Sc alone, in other stacks: −0.05 V for a whole film of its oxide, with fixed charge taken out (Adachi et al., ECS Transactions 11(4), 157, 2007).", "limits": "There is no silicon channel, gate metal or fixed charge, and the layer was put at the interface by hand. The potentials have no explicit long-range electrostatics. PET-MAD's energies favour large dipoles more than r²SCAN's do, so it probably exaggerates differences between layers. The slab's free faces can set its gap. The melt's height is fixed by an assumed volume for each oxide, which the added thickness mostly repeats.", "note": "This is one small glass. Its step scatters from glass to glass by 0.6 to 1.2 V, depending on the layer, so only the mean of many is a prediction. A state's shares are as the DFT code divides it among the atoms, and another division would give other shares.", "zero_of_the_shifts": "The blank only adds HfO₂ to HfO₂, which should shift nothing, yet its vacuum step lies 0.26 ± 0.05 V from that of the stack with no layer, for an unknown cause. So the zero of these shifts is unsure by about that much, and those from the blank were mostly more negative than the measured ones.", "threshold_shift_of_all_cells_V": {"mean": -0.292, "standard_error": 0.066, "cells": 126, "mean_from_the_stack_with_no_layer": -0.022}, "r2SCAN": {"vacuum_step_hafnia_less_silica_eV": -2.019, "slab_gap_eV": 4.013, "highest_filled_state_shares": {"O": 0.93, "Si": 0.02, "Hf": 0.03, "Sc": 0.02, "Bi": 0.0}, "lowest_empty_state_shares": {"O": 0.4, "Si": 0.0, "Hf": 0.07, "Sc": 0.1, "Bi": 0.43}, "threshold_shift_V": 0.02, "largest_force_left_eV_per_angstrom": 0.075, "dopants": {"Bi": {"effective_coordination_number": 3.11, "oxygen_bond_angstrom": 2.122, "share_of_its_oxygens_on_Si": 0.33, "share_of_its_oxygens_on_Hf": 0.33}, "Sc": {"effective_coordination_number": 4.65, "oxygen_bond_angstrom": 2.047, "share_of_its_oxygens_on_Si": 0.21, "share_of_its_oxygens_on_Hf": 0.71}}, "Si_O_Si_bridges": 44, "oxygens_on_one_Si": 8, "O_O_bonds": 0}, "HSE06_on_that_structure": {"vacuum_step_hafnia_less_silica_eV": -2.142, "slab_gap_eV": 5.062}, "structure_from_the_learned_potentials": {"cell_angstrom": [10.5, 10.5, 29.0], "elements": "O O O O Si O O Si O O O Si O O Si O O Si O O O O O O O O O O Si O Si O Si O O Si O Si O O O O Si O Si O O Si O O Si Si Si O O Si O O O O O Si Si O Si Si O Si Si Si O O O O O O O O O O O Hf Hf O Hf Hf O O O O O O O O O O O O O Hf O Hf O Hf O O O Hf O O O O Hf O O O O O Hf O Hf O Hf Hf Hf Hf Hf Hf Hf Hf O O O Hf Hf O O Hf O O O Hf O Hf Sc Sc O O Sc O O Bi Sc O Sc O O O O O O Sc Bi O", "tags": "10111101010011110011001101001001100010001001010101010111000000010100100111211111222121211122212122222212121112221111221211211111212212222222111211111111111111111111", "positions_angstrom": [[1.237, 1.85, 10.034], [8.316, 8.392, 5.451], [5.448, 1.547, 13.319], [6.817, 8.602, 14.658], [5.741, 7.417, 14.581], [6.534, 6.058, 13.961], [6.318, 6.711, 5.272], [1.012, 2.57, 11.51], [1.421, 1.264, 5.526], [3.381, 10.212, 9.887], [6.534, 1.057, 5.951], [5.37, 5.598, 5.964], [5.174, 8.752, 10.154], [4.222, 5.168, 9.664], [8.917, 7.604, 10.809], [7.331, 2.47, 11.646], [9.181, 1.003, 5.592], [1.27, 0.757, 8.823], [4.381, 8.019, 13.945], [4.792, 3.191, 11.334], [0.269, 9.429, 5.727], [5.67, 9.144, 5.759], [7.996, 7.204, 12.08], [3.22, 7.5, 8.942], [2.613, 5.385, 7.567], [6.134, 5.44, 11.419], [7.86, 4.992, 8.128], [8.038, 2.604, 7.309], [4.654, 4.79, 11.185], [3.978, 0.631, 5.727], [2.709, 4.539, 6.183], [9.228, 6.285, 9.939], [3.526, 8.579, 10.103], [3.137, 3.019, 6.48], [5.168, 0.045, 8.024], [8.206, 8.943, 8.351], [5.694, 0.87, 10.614], [0.126, 0.5, 6.11], [1.202, 4.577, 5.591], [2.591, 0.856, 7.896], [9.931, 2.43, 12.038], [9.595, 8.329, 7.772], [6.825, 8.054, 6.034], [3.64, 5.403, 12.28], [2.78, 1.459, 6.395], [1.243, 4.148, 11.161], [8.992, 4.563, 5.789], [7.272, 5.811, 12.487], [10.44, 6.802, 5.798], [0.874, 10.451, 11.991], [10.389, 5.257, 6.271], [0.992, 9.245, 11.008], [3.793, 6.082, 8.408], [0.938, 9.774, 9.477], [9.098, 3.723, 10.013], [5.788, 1.992, 11.809], [3.939, 5.173, 5.295], [8.042, 10.459, 7.786], [7.034, 8.044, 7.662], [0.086, 0.824, 7.722], [4.993, 6.322, 7.364], [9.786, 8.22, 6.157], [7.77, 4.099, 6.779], [8.199, 8.783, 9.946], [9.235, 4.966, 8.998], [4.993, 10.346, 9.628], [6.305, 4.276, 6.12], [5.329, 0.082, 6.401], [8.677, 3.317, 11.537], [7.97, 1.132, 6.674], [10.423, 5.112, 7.906], [2.385, 8.323, 11.234], [3.963, 10.482, 16.199], [1.82, 10.242, 19.054], [5.799, 7.031, 23.674], [6.519, 3.129, 15.736], [4.723, 3.544, 20.112], [8.164, 0.402, 16.444], [4.568, 0.098, 20.024], [4.361, 8.717, 18.177], [8.562, 1.78, 21.911], [1.842, 8.777, 23.3], [4.428, 0.028, 22.201], [1.115, 5.17, 14.245], [9.675, 3.53, 22.2], [6.183, 5.106, 19.542], [5.84, 5.274, 21.718], [10.462, 3.54, 20.009], [7.382, 8.652, 17.822], [7.202, 6.977, 19.734], [8.241, 7.026, 23.726], [2.989, 0.027, 23.724], [3.313, 5.278, 21.912], [9.793, 1.602, 18.092], [0.548, 7.03, 23.672], [1.95, 7.28, 19.457], [5.799, 3.527, 23.675], [0.591, 8.776, 21.715], [2.99, 3.527, 23.728], [1.841, 5.277, 23.3], [8.24, 0.027, 23.724], [7.094, 8.776, 23.301], [9.895, 6.998, 20.057], [1.842, 1.775, 23.3], [1.814, 2.243, 12.903], [0.59, 5.278, 21.714], [9.934, 0.022, 20.12], [0.634, 8.767, 19.632], [4.714, 6.903, 19.979], [3.312, 1.779, 21.911], [8.564, 8.777, 21.911], [8.561, 5.278, 21.91], [8.474, 8.993, 15.585], [4.865, 1.869, 17.913], [1.783, 9.422, 14.637], [7.236, 3.403, 19.514], [8.24, 3.529, 23.728], [5.84, 1.769, 21.718], [3.291, 8.72, 15.459], [0.589, 1.769, 21.716], [3.297, 3.528, 17.585], [9.272, 7.187, 16.08], [7.092, 1.776, 23.302], [6.041, 8.686, 19.468], [3.53, 6.767, 18.318], [0.753, 5.376, 19.611], [0.623, 1.68, 19.536], [8.676, 6.987, 18.185], [4.427, 3.529, 22.204], [5.967, 1.919, 19.654], [2.99, 7.027, 23.725], [5.84, 8.775, 21.718], [2.337, 2.051, 18.518], [9.678, 0.028, 22.199], [7.092, 5.277, 23.302], [3.312, 8.778, 21.911], [0.549, 3.529, 23.67], [4.427, 7.029, 22.201], [5.8, 0.029, 23.674], [0.548, 0.028, 23.672], [7.029, 0.09, 19.558], [3.609, 0.233, 18.245], [7.416, 5.437, 17.72], [9.678, 7.028, 22.199], [1.794, 3.273, 14.704], [5.187, 1.74, 15.274], [9.901, 8.8, 18.081], [8.414, 4.645, 12.499], [0.735, 6.026, 16.108], [2.552, 4.971, 18.881], [4.828, 5.01, 17.832], [1.591, 5.874, 12.25], [0.62, 0.324, 13.862], [10.352, 8.122, 11.318], [8.619, 10.375, 18.407], [1.672, 4.23, 16.57], [10.295, 5.672, 17.9], [3.639, 2.942, 15.611], [9.511, 9.789, 14.243], [5.261, 6.843, 16.024], [0.318, 1.944, 15.193], [6.232, 5.023, 16.234], [9.022, 2.359, 16.246], [2.377, 7.233, 16.594]]}, "structure_after_r2SCAN": {"cell_angstrom": [10.5, 10.5, 29.0], "elements": "O O O O Si O O Si O O O Si O O Si O O Si O O O O O O O O O O Si O Si O Si O O Si O Si O O O O Si O Si O O Si O O Si Si Si O O Si O O O O O Si Si O Si Si O Si Si Si O O O O O O O O O O O Hf Hf O Hf Hf O O O O O O O O O O O O O Hf O Hf O Hf O O O Hf O O O O Hf O O O O O Hf O Hf O Hf Hf Hf Hf Hf Hf Hf Hf O O O Hf Hf O O Hf O O O Hf O Hf Sc Sc O O Sc O O Bi Sc O Sc O O O O O O Sc Bi O", "tags": "10111101010011110011001101001001100010001001010101010111000000010100100111211111222121211122212122222212121112221111221211211111212212222222111211111111111111111111", "positions_angstrom": [[1.26, 1.89, 9.958], [8.316, 8.392, 5.451], [5.694, 1.422, 13.198], [7.247, 8.567, 14.637], [6.124, 7.438, 14.557], [6.833, 6.021, 13.962], [6.318, 6.711, 5.272], [1.158, 2.632, 11.408], [1.421, 1.264, 5.526], [3.459, 10.251, 9.926], [6.534, 1.057, 5.951], [5.37, 5.598, 5.964], [5.211, 8.719, 10.106], [4.252, 5.201, 9.692], [8.977, 7.627, 10.775], [7.538, 2.397, 11.605], [9.181, 1.003, 5.592], [1.27, 0.757, 8.823], [4.831, 7.989, 13.78], [5.017, 3.14, 11.228], [0.269, 9.429, 5.727], [5.67, 9.144, 5.759], [8.076, 7.22, 12.054], [3.212, 7.501, 8.944], [2.613, 5.385, 7.567], [6.209, 5.446, 11.438], [7.86, 4.992, 8.128], [8.038, 2.604, 7.309], [4.764, 4.731, 11.165], [3.978, 0.631, 5.727], [2.709, 4.539, 6.183], [9.239, 6.286, 9.932], [3.562, 8.605, 10.073], [3.137, 3.019, 6.48], [5.168, 0.045, 8.024], [8.206, 8.943, 8.351], [5.886, 0.813, 10.525], [0.126, 0.5, 6.11], [1.202, 4.577, 5.591], [2.591, 0.856, 7.896], [10.126, 2.5, 12.058], [9.595, 8.329, 7.772], [6.825, 8.054, 6.034], [3.723, 5.183, 12.318], [2.78, 1.459, 6.395], [1.326, 4.196, 10.992], [8.992, 4.563, 5.789], [7.42, 5.795, 12.42], [10.44, 6.802, 5.798], [0.912, 10.534, 11.848], [10.389, 5.257, 6.271], [1.044, 9.26, 10.968], [3.793, 6.082, 8.408], [1.012, 9.744, 9.424], [9.185, 3.695, 9.974], [5.996, 1.927, 11.709], [3.939, 5.173, 5.295], [8.042, 10.459, 7.786], [7.034, 8.044, 7.662], [0.086, 0.824, 7.722], [4.993, 6.322, 7.364], [9.786, 8.22, 6.157], [7.77, 4.099, 6.779], [8.23, 8.804, 9.947], [9.235, 4.966, 8.998], [5.063, 10.319, 9.614], [6.305, 4.276, 6.12], [5.329, 0.082, 6.401], [8.839, 3.297, 11.506], [7.97, 1.132, 6.674], [10.423, 5.112, 7.906], [2.446, 8.364, 11.232], [4.471, 10.486, 15.963], [2.533, 10.258, 18.776], [6.609, 7.014, 23.379], [7.114, 3.137, 15.454], [5.491, 3.518, 19.827], [8.708, 0.497, 16.334], [5.317, 0.119, 19.763], [5.097, 8.757, 17.964], [9.372, 1.763, 21.617], [2.652, 8.76, 23.005], [5.238, 0.011, 21.906], [1.399, 5.164, 14.047], [10.486, 3.513, 21.906], [6.911, 5.099, 19.231], [6.65, 5.258, 21.423], [11.235, 3.541, 19.731], [8.083, 8.661, 17.56], [7.956, 6.971, 19.476], [9.051, 7.009, 23.431], [3.799, 0.011, 23.43], [4.123, 5.261, 21.618], [10.514, 1.605, 17.86], [1.358, 7.013, 23.377], [2.697, 7.296, 19.061], [6.609, 3.51, 23.381], [1.401, 8.759, 21.42], [3.8, 3.51, 23.433], [2.651, 5.26, 23.005], [9.05, 0.01, 23.43], [7.904, 8.76, 23.007], [10.661, 6.991, 19.776], [2.652, 1.759, 23.006], [2.102, 2.291, 12.689], [1.4, 5.261, 21.419], [10.697, 0.005, 19.848], [1.385, 8.741, 19.327], [5.463, 6.85, 19.619], [4.122, 1.762, 21.617], [9.374, 8.76, 21.616], [9.371, 5.262, 21.615], [8.949, 9.012, 15.474], [5.594, 1.831, 17.592], [2.204, 9.542, 14.259], [7.973, 3.379, 19.123], [9.05, 3.512, 23.433], [6.65, 1.753, 21.423], [3.662, 8.848, 15.14], [1.399, 1.752, 21.421], [3.984, 3.538, 17.305], [9.877, 7.227, 15.832], [7.902, 1.759, 23.007], [6.767, 8.682, 19.199], [4.312, 6.781, 17.885], [1.517, 5.385, 19.304], [1.371, 1.67, 19.265], [9.384, 6.973, 17.933], [5.237, 3.512, 21.91], [6.708, 1.905, 19.344], [3.8, 7.01, 23.431], [6.65, 8.759, 21.423], [3.062, 2.066, 18.254], [10.488, 0.012, 21.904], [7.902, 5.261, 23.008], [4.122, 8.761, 21.616], [1.359, 3.513, 23.375], [5.238, 7.013, 21.906], [6.61, 0.012, 23.379], [1.358, 0.011, 23.377], [7.771, 0.074, 19.331], [4.315, 0.226, 18.004], [8.079, 5.478, 17.401], [10.488, 7.012, 21.904], [2.369, 3.367, 14.47], [5.749, 1.691, 15.148], [10.606, 8.794, 17.806], [8.554, 4.641, 12.424], [1.309, 6.104, 15.856], [3.31, 4.998, 18.592], [5.555, 4.917, 17.557], [1.74, 5.882, 12.078], [0.984, 0.496, 13.703], [10.414, 8.134, 11.285], [9.364, 10.39, 18.199], [2.449, 4.405, 16.268], [10.953, 5.625, 17.635], [4.214, 2.901, 15.355], [9.912, 9.948, 14.171], [5.638, 6.868, 16.005], [0.881, 2.089, 15.084], [6.85, 4.994, 15.95], [9.58, 2.451, 16.138], [2.902, 7.379, 16.32]]}, "run_times": ["melt and quench of 2 cells with the learned potential PET-MAD, 64 runs (164 atoms): 3,296 to 5,388 s each on 4 vCPUs (AMD EPYC).", "r²SCAN relaxation, 126 runs (164 atoms): 92 to 1,962 s each on 16 vCPUs (AMD EPYC, Intel Xeon).", "HSE06 single point, 4 runs (164 atoms): 405 to 858 s each on 16 vCPUs (AMD EPYC, Intel Xeon)."]}